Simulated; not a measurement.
{"reaction": "[Ce(C₆H₅O₇)(H₂O)₅]⁺ + H₂O + e⁻ ⇌ [Ce(C₆H₅O₇)(H₂O)₆]", "what": "Reduction of Ce(IV) with 1 × citrate, at a net charge of +1, to Ce(III), with no proton", "ligand": {"name": "citrate", "as_a_neutral_molecule": "C₆H₈O₇", "SMILES_without_its_movable_protons,_and_with_its_donors_numbered": "[O-:1]C(CC([O-:4])=[O:5])(CC([O-:6])=[O:7])C([O-:2])=[O:3]"}, "about": "An equilibrium in water at 25 °C and infinite dilution, of the sort that decides what wet etches, cleans and polishes dissolve and keep in solution. A complex here has one central atom, and is given in its lowest form found, with whatever number of bound waters that has. Ions and ligands are crossed to fill series, so many of these species would really precipitate, polymerise or react further, or form too slowly to be seen, and none of that is considered.", "series": ["Reduction of M(IV) with 1 × citrate, at a net charge of +1, to M(III), with no proton", "Reduction of Ce(IV) with 1 × L, at a net charge of +1, to Ce(III), with no proton", "Reduction of Ce(IV) with n × citrate, at a net charge of +4 − 3n, to Ce(III), with no proton", "Reduction of Ce(IV) with 1 × citrate, at a net charge of q, to Ce(III), with no proton"], "method": {"solvent": "There are two models of the water, both inside a continuum. The fuller one gives each solute 12 explicit outer waters, beyond any that are bound to its centre. The other has no outer waters. The continuum has no hydrogen bonds, and hydrates small or highly charged ions too weakly, so without outer waters a reaction that neutralises charge is often too favourable by many powers of ten.", "structures": "The learned potential OrbMol-v2, with a cheap continuum and corrections from DFT, searched the number of bound waters, the donors, the protons' places, the shape and the conformation. The lowest forms were then relaxed in B3LYP-D4 by PySCF, in C-PCM water with SMD's radii, with def2-SVP on H to F, def2-TZVP on heavier atoms (less the main groups' f functions), and diffuse functions on N, chalcogens and halogens. They were ranked by their free energy in ωB97M-V, the main method, less 8 kJ/mol for each bound water, which is our estimate of its gain from outer waters. The lowest was given outer waters, as were any close second and any likely form with one or two more bound waters, which may last only among outer ones. The lowest of those was then taken, by that method and the potential's vibrations, or by DFT's own where those were in doubt. It's used in every method. The model with no outer waters uses the form from which that cluster was begun, which needn't be its own lowest. Except under its clusters, a species is described below as it is with no outer waters.", "outer_waters": "The learned potential searched about 250 arrangements of the outer waters on that form, and B3LYP-D4 relaxed the whole of the likeliest cluster in which the solute keeps its protons and ligands. Its vibrations are from one-sided differences of DFT's forces, less the potential's estimate of their anharmonic error. A solute X has the chemical potential of X(H₂O)₁₂, less that of (H₂O)₁₂ at a twelfth of the liquid's concentration. One minimum so stands for the liquid's many arrangements. Bound waters may come off as it relaxes, which leaves more than 12 outer ones, and those further ones are subtracted at water's own chemical potential. The solute's conformation isn't searched again among the waters, so it may keep an inner hydrogen bond that they would really open. A free ligand, or an ion with only water's ligands, usually has the mean of two or three independent searches. Any CCSD(T) value with outer waters is ωB97M-V's, plus what CCSD(T) changes in the reaction without them, in which each proton is for this counted as H₃O⁺ less H₂O. There is none if a species has another form among the waters.", "free_energies": "All methods share the terms for nuclear motion: a rigid rotor with B3LYP-D4's unscaled harmonic vibrations, from differences of its forces, with Grimme's free-rotor entropy for modes under about 100 cm⁻¹. Small imaginary wavenumbers, which waters' nearly free turns often give, count as real. The terms include the spin's multiplicity and the symmetry number, which for a complex and its clusters is that of its donors on the nearest ideal polyhedron, halved if it's chiral and its ligand isn't. A linear complex has the whole molecule's, if that is larger. Other forms, conformers and orbital degeneracy aren't counted. Solutes are at 1 mol/L, and water is the pure liquid.", "stand_ins": "So it searched again, with a closed-shell element standing in for the centre, for the forms and outer waters of [Ce(C₆H₅O₇)(H₂O)₅]⁺, and for the forms and outer waters of [Ce(C₆H₅O₇)(H₂O)₆]. DFT relaxed both results with the real element, and the second was taken if it was clearly lower or a new form.", "energies": "Final energies are single points by PySCF, in the def2-TZVPD basis with density fitting, in SMD's continuum of water at 25 °C, with SMD18's radii for Br and I and at least 2 Å for each metal. Elements past Kr have def2's scalar-relativistic core potentials, and there is no other relativity, no spin–orbit coupling and no counterpoise correction. The second continuum is C-PCM, with 1.2 times the van der Waals radii (1.32 Å for H, and at least 2.4 Å for metals) and no surface tensions. The values in a vacuum are on the same structures. There most ions with two or more negative charges don't bind their last electrons, which only the basis holds in. Ce has def2-TZVP, with no diffuse functions. Open shells are unrestricted. Several fillings of the centre's open shell were tried where its levels lie close. ", "water": "With outer waters, a water molecule's chemical potential is the step from (H₂O)₁₂ to (H₂O)₁₃, by the means of about 16 searches of each. Without them, it's that of one molecule in the continuum, at 55.34 mol/L.", "protons": "With outer waters, the proton's chemical potential is calculated, as the step from (H₂O)₁₂ to H⁺(H₂O)₁₂. Without them it isn't calculated: its hydration free energy is −1112.5 kJ/mol, which Tissandier and colleagues derived from measurements (as given by Kelly, Cramer and Truhlar, J. Phys. Chem. B 111, 408).", "electrons": "The electron is at the standard hydrogen electrode, with H₂ gas at 1 bar calculated in the same method.", "properties": "Charges, spins and Wiberg's bond orders are of ωB97M-V's orbitals in SMD, in intrinsic atomic orbitals that are built on the free atoms' Hartree–Fock orbitals. The frontier levels are that calculation's too, where the lowest empty one is often a diffuse state, and the dipole is about the centre of mass.", "tests": "Of 464 species that were searched again with twice the starts, 13 came out over 14 kJ/mol lower with outer waters, which is 2.5 powers of ten in a constant, and 13 as much higher. The largest fall was 25 kJ/mol. Of 925 searches of outer waters on ions that had several, 1 ended over 25 kJ/mol above their middle one, or the lower of two. Such a stray is left out, but wouldn't be noticed in a complex with a ligand, which nearly always has only one. In 189 reactions with no outer waters, ωB97M-V/def2-QZVPPD was 2.9 kJ/mol from the main method on average (4.2% of their free energies' mean size). In 189 reactions with no outer waters, ωB97M-V by Psi4 was 0.9 kJ/mol from the main method on average (1.3% of their free energies' mean size).", "runs": "The runs below include those on rival forms, whose warnings needn't apply to the forms that are used."}, "results": [{"model": "with 12 outer waters", "equation": "[Ce(C₆H₅O₇)(H₂O)₅]⁺ + H₂O + e⁻ ⇌ [Ce(C₆H₅O₇)(H₂O)₆]", "known_error": "Against 76 potentials that were measured, or follow from measured constants, ωB97M-V's values with 12 outer waters were 0.20 V off on average (34% of their mean size), with a mean error of +0.12. The other methods' average misses were: PBE0-D3(BJ) 0.19, r²SCAN-D4 0.31, CCSD(T) 0.08 (on 12). Between like-charged cases that differ only in the ion or the ligand, the 104 changes were off by 35% of their measured mean size, and 96% of the 83 of 0.2 V or more had the right sign. Within one oxidation state, the 46 changes were off by 14% of their measured mean size, and 100% of the 35 of 0.2 V or more had the right sign. The check of ωB97M-V, whose marks were 0.3 V, 50% and 85%, was passed. For the 4 with this case's charges, the mean error was +0.19. For the 3 with this ion, the mean error was +0.38. Too few have this ligand to give an error for those.", "scatter": "Independent searches of one solute's outer waters scatter by about 6 kJ/mol, which here is a standard deviation of about 0.08 in the value.", "standard potential against the hydrogen electrode, in V": {"ωB97M-V": 1.45, "PBE0-D3(BJ)": 1.39, "r²SCAN-D4": 0.4}, "agreement": "The 3 methods agree in sign, and span 1.05, or 72% of ωB97M-V's value. They share the structures and the model of the water, whose errors aren't in that spread."}, {"model": "with no outer waters", "equation": "[Ce(C₆H₅O₇)(H₂O)₅]⁺ + H₂O + e⁻ ⇌ [Ce(C₆H₅O₇)(H₂O)₆]", "known_error": "Against 76 potentials that were measured, or follow from measured constants, ωB97M-V's values with no outer waters were 0.47 V off on average (83% of their mean size), with a mean error of +0.43. The other methods' average misses were: PBE0-D3(BJ) 0.36, r²SCAN-D4 0.27, LC-ωPBE-D3(BJ) 0.44, CCSD(T) 0.29 (on 12). Between like-charged cases that differ only in the ion or the ligand, the 104 changes were off by 29% of their measured mean size, and 99% of the 83 of 0.2 V or more had the right sign. Within one oxidation state, the 46 changes were off by 18% of their measured mean size, and 100% of the 35 of 0.2 V or more had the right sign. The check of ωB97M-V, whose marks were 0.3 V, 50% and 85%, was missed. For the 4 with this case's charges, the mean error was +0.48. For the 3 with this ion, the mean error was +0.79. Too few have this ligand to give an error for those.", "standard potential against the hydrogen electrode, in V": {"ωB97M-V": 1.57, "PBE0-D3(BJ)": 1.28, "r²SCAN-D4": 0.39, "LC-ωPBE-D3(BJ)": 1.72}, "agreement": "The 4 methods agree in sign, and span 1.33, or 85% of ωB97M-V's value. They share the structures and the model of the water, whose errors aren't in that spread.", "in_another_continuum": {"ωB97M-V in C-PCM": 1.66}}], "free_energy's_parts_kJ_per_mol, with H₂ as the reductant": {"ωB97M-V energy in a vacuum": 745.5, "ωB97M-V SMD solvation": 207.6, "the protons' cited hydration": -1112.5, "B3LYP-D4 nuclear motion, with spin and symmetry": 8.1, "total with no outer waters": -151.4, "ωB97M-V change to the model with outer waters": 11.9, "total with 12 outer waters": -139.5}, "species": [{"species": "[Ce(C₆H₅O₇)(H₂O)₅]⁺", "spin": "singlet", "coordination_number": 8, "shape": "dodecahedral", "bonds_to_the_centre": [{"donor": "alcohol O of C₆H₅O₇", "B3LYP-D4_lengths_Å": [2.096], "ωB97M-V_bond_orders": [1.2]}, {"donor": "carboxyl O (like atom 4) of C₆H₅O₇", "B3LYP-D4_lengths_Å": [2.275], "ωB97M-V_bond_orders": [0.69]}, {"donor": "carboxyl O (like atom 2) of C₆H₅O₇", "B3LYP-D4_lengths_Å": [2.391], "ωB97M-V_bond_orders": [0.51]}, {"donor": "H₂O", "B3LYP-D4_lengths_Å": [2.502, 2.505, 2.511, 2.529, 2.56], "ωB97M-V_bond_orders": [0.37, 0.37, 0.36, 0.35, 0.34]}], "ωB97M-V_charges_e": {"Ce": 1.42, "C₆H₅O₇": -1.46, "H₂O, on average": 0.21}, "the_ligands'_movable_protons_are_on": {"carboxyl O (like atom 4)": 1}, "most_positive_proton": {"on": "O", "ωB97M-V_charge_e": 0.437, "B3LYP-D4_bond_length_Å": 0.971}, "ωB97M-V_levels_eV": {"highest filled": -10.113, "lowest empty": -1.889}, "ωB97M-V_dipole_D": 38.61, "ωB97M-V_SMD_solvation_energy_kJ_per_mol": -632.6, "B3LYP-D4_zero_point_energy_kJ_per_mol": 621.6, "symmetry_number": 0.5, "searched": {"relaxations by the learned potential": 1176, "constitutions ranked by DFT": 128, "forms that DFT began to relax": 31}, "other_forms": [{"form": "[Ce(C₆H₆O₇)(OH)(H₂O)₃]⁺", "spin": "singlet", "shape": "pentagonal bipyramidal", "donors": {"alcohol O of C₆H₆O₇": 1, "carboxyl O (like atom 4) of C₆H₆O₇": 1, "carboxyl O (like atom 2) of C₆H₆O₇": 1, "H₂O": 3, "OH": 1}, "the_ligands'_movable_protons_are_on": {"carboxyl O (like atom 4)": 2}, "free_energy_above_it_with_no_outer_waters_kJ_per_mol": {"ωB97M-V": 9.2, "PBE0-D3(BJ)": 10.6, "r²SCAN-D4": 18.6, "LC-ωPBE-D3(BJ)": 2.2}}], "B3LYP-D4_harmonic_wavenumbers_cm⁻¹": "22 41 45 52 58 70 75 90 95 103 109 114 115 120 124 133 139 143 167 176 188 198 204 223 232 238 244 257 267 273 277 306 309 323 329 332 338 356 383 421 440 456 464 474 479 498 524 553 591 629 685 710 746 819 855 892 919 942 960 1004 1072 1109 1133 1214 1272 1313 1325 1332 1350 1389 1407 1417 1490 1555 1557 1557 1558 1560 1604 1631 1738 2770 3059 3061 3128 3146 3741 3743 3743 3744 3745 3822 3824 3824 3825 3826", "B3LYP-D4_atoms_Å": "Ce 0.000 0.000 0.000; O -1.658 1.173 -0.520; C -1.691 1.994 -1.661; C -0.957 3.317 -1.365; C 0.464 3.211 -0.816; O 0.879 2.063 -0.384; O 1.170 4.225 -0.781; C -3.181 2.247 -2.003; C -3.525 3.327 -3.016; O -2.882 3.331 -4.170; O -4.404 4.151 -2.799; C -0.952 1.207 -2.780; O -0.212 0.258 -2.368; O -1.085 1.527 -3.978; H -1.544 3.865 -0.609; H -0.919 3.952 -2.262; H -3.686 2.511 -1.066; H -3.622 1.304 -2.369; O 2.176 -0.605 -1.096; O 0.466 1.001 2.245; O -1.804 -0.826 1.567; O -0.712 -2.213 -0.934; O 1.110 -1.811 1.430; H -2.155 2.616 -4.191; H 2.933 -0.710 -0.495; H 2.471 0.008 -1.789; H 1.288 1.514 2.325; H 0.443 0.409 3.015; H -2.696 -0.823 1.181; H -1.671 -1.723 1.915; H -1.185 -2.162 -1.781; H -1.270 -2.754 -0.351; H 1.477 -2.559 0.932; H 1.831 -1.499 2.002", "forms_compared_with_outer_waters": {"about": "Each is from its own search, and as DFT left it. Their free energies are by ωB97M-V and the learned potential's vibrations, and are unsure by about 10 kJ/mol. ", "forms": [{"form": "[Ce(C₆H₅O₇)(H₂O)₅]⁺", "spin": "singlet", "shape": "dodecahedral", "donors": {"alcohol O of C₆H₅O₇": 1, "carboxyl O (like atom 4) of C₆H₅O₇": 1, "carboxyl O (like atom 2) of C₆H₅O₇": 1, "H₂O": 5}, "the_ligands'_movable_protons_are_on": {"carboxyl O (like atom 4)": 1}, "free_energy_kJ_per_mol": 0}, {"form": "[Ce(C₆H₅O₇)(H₂O)₆]⁺", "spin": "singlet", "shape": "capped square antiprismatic", "donors": {"alcohol O of C₆H₅O₇": 1, "carboxyl O (like atom 4) of C₆H₅O₇": 1, "carboxyl O (like atom 2) of C₆H₅O₇": 1, "H₂O": 6}, "the_ligands'_movable_protons_are_on": {"carboxyl O (like atom 4)": 1}, "free_energy_kJ_per_mol": 11}]}, "its_clusters_with_outer_waters": [{"hydrogen_bonds_given_to_the_outer_waters": 9, "hydrogen_bonds_taken_from_them": 5, "ωB97M-V_charge_on_them_e": 0.39, "B3LYP-D4_bonds_to_the_centre_Å": {"alcohol O of C₆H₅O₇": [2.116], "carboxyl O (like atom 4) of C₆H₅O₇": [2.298], "carboxyl O (like atom 2) of C₆H₅O₇": [2.454], "H₂O": [2.413, 2.449, 2.472, 2.493, 2.592]}, "ωB97M-V_chemical_potential_less_that_with_no_outer_waters_kJ_per_mol": -35.0}], "the_first_cluster's_B3LYP-D4_atoms_Å": "Ce 0.000 0.000 0.000; O -1.745 0.907 -0.780; C -1.800 1.624 -1.984; C -1.257 3.054 -1.770; C 0.136 3.156 -1.160; O 0.634 2.134 -0.567; O 0.749 4.239 -1.235; C -3.283 1.648 -2.432; C -3.697 2.592 -3.550; O -2.992 2.581 -4.668; O -4.677 3.317 -3.449; C -0.894 0.861 -2.984; O -0.032 0.100 -2.451; O -1.027 1.018 -4.220; H -1.942 3.574 -1.080; H -1.256 3.621 -2.711; H -3.880 1.913 -1.551; H -3.571 0.629 -2.740; O 2.339 -0.225 -0.691; O 0.262 1.221 2.064; O -1.879 -0.696 1.484; O -0.407 -2.311 -0.777; O 1.291 -1.618 1.560; H -2.193 1.954 -4.589; H 2.509 -1.137 -1.024; H 2.753 0.427 -1.321; H 1.126 1.703 2.123; H 0.104 0.771 2.939; H -2.559 -1.169 0.933; H -1.634 -1.318 2.193; H -1.050 -2.351 -1.541; H -0.776 -2.937 -0.101; H 1.705 -2.298 1.005; H 2.051 -1.120 1.987; O 2.198 -2.833 -1.567; H 2.599 -3.644 -1.222; H 1.260 -2.835 -1.263; O -1.027 -1.726 -5.046; H -1.101 -0.752 -4.987; H -0.090 -1.882 -4.790; O 2.718 2.385 2.100; H 2.936 2.861 1.258; H 2.915 3.010 2.815; O -2.262 -2.420 -2.709; H -2.571 -3.328 -2.840; H -1.854 -2.161 -3.578; O 3.266 -0.253 2.699; H 3.172 0.697 2.448; H 4.133 -0.522 2.361; O 3.456 1.673 -2.204; H 4.377 1.493 -2.446; H 3.496 2.412 -1.550; O 3.227 3.652 -0.279; H 2.343 3.979 -0.598; H 3.815 4.422 -0.270; O -3.571 -2.178 -0.043; H -3.079 -2.968 0.264; H -3.271 -2.059 -0.963; O -0.580 -2.600 3.239; H -0.315 -3.220 3.936; H 0.236 -2.379 2.724; O 1.581 -1.540 -4.003; H 1.909 -2.154 -3.315; H 1.088 -0.870 -3.478; O -1.631 -3.937 1.019; H -1.325 -3.603 1.894; H -1.459 -4.890 1.016; O -0.192 -0.028 4.402; H -0.986 0.318 4.839; H -0.426 -0.942 4.130"}, {"species": "[Ce(C₆H₅O₇)(H₂O)₆]", "spin": "doublet", "spins_tried": ["doublet"], "ωB97M-V_⟨S²⟩": 0.75, "coordination_number": 9, "shape": "capped square antiprismatic", "bonds_to_the_centre": [{"donor": "carboxyl O (like atom 2) of C₆H₅O₇", "B3LYP-D4_lengths_Å": [2.436], "ωB97M-V_bond_orders": [0.43]}, {"donor": "alcohol OH of C₆H₅O₇", "B3LYP-D4_lengths_Å": [2.505], "ωB97M-V_bond_orders": [0.34]}, {"donor": "carboxyl O (like atom 4) of C₆H₅O₇", "B3LYP-D4_lengths_Å": [2.538], "ωB97M-V_bond_orders": [0.35]}, {"donor": "H₂O", "B3LYP-D4_lengths_Å": [2.612, 2.62, 2.63, 2.633, 2.646, 2.651], "ωB97M-V_bond_orders": [0.28, 0.28, 0.27, 0.27, 0.26, 0.27]}], "ωB97M-V_charges_e": {"Ce": 1.4, "C₆H₅O₇": -2.23, "H₂O, on average": 0.14}, "ωB97M-V_spin_on_the_centre": 1.01, "the_ligands'_movable_protons_are_on": {"alcohol O, bound to the centre": 1}, "most_positive_proton": {"on": "O", "ωB97M-V_charge_e": 0.428, "B3LYP-D4_bond_length_Å": 0.97}, "ωB97M-V_levels_eV": {"highest filled": -8.699, "lowest empty": 0.397}, "ωB97M-V_dipole_D": 34.54, "ωB97M-V_SMD_solvation_energy_kJ_per_mol": -455.9, "B3LYP-D4_zero_point_energy_kJ_per_mol": 683.4, "symmetry_number": 0.5, "searched": {"relaxations by the learned potential": 924, "constitutions ranked by DFT": 112, "forms that DFT began to relax": 37}, "other_forms": [{"form": "[Ce(C₆H₅O₇)(H₂O)₅]", "spin": "doublet", "shape": "dodecahedral", "donors": {"alcohol OH of C₆H₅O₇": 1, "carboxyl O (like atom 4) of C₆H₅O₇": 1, "carboxyl O (like atom 2) of C₆H₅O₇": 1, "H₂O": 5}, "the_ligands'_movable_protons_are_on": {"alcohol O, bound to the centre": 1}, "free_energy_above_it_with_no_outer_waters_kJ_per_mol": {"ωB97M-V": -3.1, "PBE0-D3(BJ)": -7.8, "r²SCAN-D4": -1.1, "LC-ωPBE-D3(BJ)": -10.1}}, {"form": "[Ce(C₆H₅O₇)(H₂O)₅]", "spin": "doublet", "shape": "dodecahedral", "donors": {"carboxyl O (like atom 4) of C₆H₅O₇": 2, "carboxyl O (like atom 2) of C₆H₅O₇": 1, "H₂O": 5}, "the_ligands'_movable_protons_are_on": {"alcohol O": 1}, "free_energy_above_it_with_no_outer_waters_kJ_per_mol": {"ωB97M-V": -2.2, "PBE0-D3(BJ)": -1.3, "r²SCAN-D4": 1.4, "LC-ωPBE-D3(BJ)": -2.5}}], "B3LYP-D4_harmonic_wavenumbers_cm⁻¹": "21 37 43 53 56 62 70 75 81 88 91 96 103 109 113 117 120 128 140 145 148 168 182 190 196 198 201 209 222 227 232 240 242 246 267 295 304 315 321 326 349 359 376 394 404 410 430 432 449 454 531 535 555 570 616 647 680 715 752 833 845 896 912 949 952 982 1073 1095 1166 1194 1272 1305 1318 1379 1384 1400 1420 1423 1499 1550 1565 1566 1574 1576 1587 1600 1617 1621 3002 3054 3058 3123 3154 3529 3688 3728 3754 3760 3760 3812 3817 3820 3833 3837 3839", "B3LYP-D4_atoms_Å": "Ce 0.000 0.000 0.000; O -0.205 2.057 -1.416; C -1.464 2.243 -2.077; C -2.368 3.060 -1.149; C -2.640 2.475 0.242; O -1.968 1.467 0.644; O -3.514 3.042 0.936; C -1.205 2.987 -3.402; C -0.156 2.308 -4.297; O 0.868 1.810 -3.704; O -0.320 2.303 -5.534; C -2.135 0.864 -2.367; O -1.609 -0.161 -1.821; O -3.147 0.844 -3.090; H -3.335 3.242 -1.639; H -1.902 4.047 -0.994; H -2.143 3.114 -3.954; H -0.819 3.991 -3.158; O 1.431 -0.504 -2.174; O 0.227 1.064 2.412; O 1.737 -1.393 1.366; O 2.206 1.428 0.111; O -0.165 -2.534 -0.642; O -1.825 -1.114 1.536; H 0.457 1.963 -2.169; H 1.146 -1.333 -2.588; H 1.259 0.192 -2.845; H -0.581 1.606 2.432; H 0.959 1.700 2.447; H 2.313 -1.993 0.867; H 2.329 -0.901 1.956; H 2.999 0.874 0.188; H 2.364 1.984 -0.669; H -0.436 -3.107 0.093; H -0.849 -2.657 -1.321; H -1.525 -1.427 2.404; H -2.334 -0.302 1.712", "forms_compared_with_outer_waters": {"about": "Each is from its own search, and as DFT left it. Their free energies are by ωB97M-V and the learned potential's vibrations, and are unsure by about 10 kJ/mol. ", "forms": [{"form": "[Ce(C₆H₅O₇)(H₂O)₆]", "spin": "doublet", "shape": "tricapped trigonal prismatic", "donors": {"alcohol OH of C₆H₅O₇": 1, "carboxyl O (like atom 4) of C₆H₅O₇": 1, "carboxyl O (like atom 2) of C₆H₅O₇": 1, "H₂O": 6}, "the_ligands'_movable_protons_are_on": {"alcohol O, bound to the centre": 1}, "free_energy_kJ_per_mol": 0}, {"form": "[Ce(C₆H₅O₇)(H₂O)₅]", "spin": "doublet", "shape": "dodecahedral", "donors": {"alcohol OH of C₆H₅O₇": 1, "carboxyl O (like atom 4) of C₆H₅O₇": 1, "carboxyl O (like atom 2) of C₆H₅O₇": 1, "H₂O": 5}, "the_ligands'_movable_protons_are_on": {"alcohol O, bound to the centre": 1}, "free_energy_kJ_per_mol": 10}]}, "its_clusters_with_outer_waters": [{"hydrogen_bonds_given_to_the_outer_waters": 9, "hydrogen_bonds_taken_from_them": 9, "ωB97M-V_charge_on_them_e": 0.02, "B3LYP-D4_bonds_to_the_centre_Å": {"carboxyl O (like atom 2) of C₆H₅O₇": [2.469], "carboxyl O (like atom 4) of C₆H₅O₇": [2.504], "alcohol OH of C₆H₅O₇": [2.56], "H₂O": [2.581, 2.616, 2.638, 2.649, 2.7, 2.7]}, "ωB97M-V_chemical_potential_less_that_with_no_outer_waters_kJ_per_mol": -21.1}], "the_first_cluster's_B3LYP-D4_atoms_Å": "Ce 0.000 0.000 0.000; O -0.344 2.095 -1.430; C -1.638 2.257 -2.029; C -2.571 2.921 -1.001; C -2.764 2.146 0.302; O -1.750 1.586 0.829; O -3.905 2.115 0.825; C -1.490 3.125 -3.286; C -0.506 2.563 -4.315; O 0.487 1.886 -3.875; O -0.693 2.815 -5.527; C -2.217 0.854 -2.370; O -1.879 -0.094 -1.599; O -2.999 0.740 -3.340; H -3.549 3.110 -1.463; H -2.133 3.897 -0.732; H -2.465 3.288 -3.759; H -1.102 4.111 -2.977; O 0.996 -0.555 -2.448; O 0.446 1.304 2.322; O 1.715 -1.411 1.423; O 2.240 1.296 -0.379; O -0.358 -2.543 -0.652; O -1.517 -1.285 1.646; H 0.266 2.003 -2.207; H 0.451 -1.264 -2.863; H 0.886 0.222 -3.032; H -0.413 1.756 2.227; H 1.122 2.014 2.183; H 1.917 -2.251 0.938; H 1.287 -1.687 2.268; H 3.004 0.762 -0.054; H 2.497 1.614 -1.282; H -1.119 -2.845 -0.133; H -0.590 -2.667 -1.607; H -1.006 -1.648 2.405; H -2.291 -0.807 2.027; O -3.696 0.110 2.658; H -4.546 -0.353 2.701; H -3.829 0.869 2.025; O 4.112 -0.380 0.661; H 4.800 -0.077 1.272; H 3.389 -0.763 1.209; O -2.985 -1.768 -4.350; H -3.724 -2.278 -3.985; H -3.073 -0.862 -3.950; O 0.227 -2.057 3.631; H 0.274 -2.846 4.191; H 0.181 -1.267 4.237; O 3.478 -1.674 -1.832; H 2.655 -1.196 -2.084; H 3.835 -1.179 -1.070; O -0.626 -2.587 -3.332; H -1.501 -2.329 -3.734; H -0.288 -3.327 -3.858; O 2.184 -3.562 -0.226; H 1.245 -3.397 -0.462; H 2.690 -2.997 -0.856; O -2.619 0.881 5.072; H -3.051 0.601 4.228; H -3.103 0.414 5.770; O 2.999 2.250 -2.825; H 3.620 1.640 -3.251; H 2.177 2.190 -3.360; O 0.081 0.301 4.888; H -0.881 0.491 5.008; H 0.300 0.731 4.029; O 2.236 3.211 1.565; H 3.104 3.214 1.994; H 2.339 2.625 0.774; O 1.203 1.844 -7.245; H 1.831 1.339 -6.708; H 0.536 2.180 -6.592"}], "run_times": ["a search by a learned potential (OrbMol-v2, with a cheap continuum), with single points by B3LYP-D4 in C-PCM water in PySCF, 2 runs (40 atoms): 2,407 to 2,484 s each on 16 vCPUs (AMD EPYC, Intel Xeon).", "relaxation of the likeliest forms by B3LYP-D4 in C-PCM water, in PySCF, 5 runs (31 to 43 atoms): 2,764 to 6,906 s each on 16 vCPUs (AMD EPYC, Intel Xeon).", "a search by a learned potential (OrbMol-v2, with a cheap continuum), with single points and forces by B3LYP-D4 in C-PCM water in PySCF, 4 runs (37 to 43 atoms): 2,595 to 4,423 s each on 16 vCPUs (AMD EPYC, Intel Xeon).", "a search by a learned potential (OrbMol-v2, with a cheap continuum and a closed-shell stand-in for the centre), with single points and forces by B3LYP-D4 in C-PCM water in PySCF, 2 runs (40 to 43 atoms): 3,674 to 3,824 s each on 16 vCPUs (Intel Xeon).", "a search by a learned potential (OrbMol-v2, with a cheap continuum), with single points by B3LYP-D4 in C-PCM water in PySCF (3 atoms): 18 s on 8 vCPUs (AMD EPYC).", "relaxation of the likeliest forms by B3LYP-D4 in C-PCM water, in PySCF (3 atoms): 17 s on 4 vCPUs (AMD EPYC).", "vibrations by B3LYP-D4 in C-PCM water, in PySCF, 2 runs (2 to 3 atoms): 5 to 7 s each on 4 vCPUs (AMD EPYC).", "def2-TZVPD single points in PySCF, in four functionals in SMD water, and in ωB97M-V also in C-PCM and a vacuum, 2 runs (2 to 3 atoms): 5 to 11 s each on 4 vCPUs (AMD EPYC).", "def2-TZVPD single points in PySCF, in four functionals in SMD water, and in ωB97M-V also in C-PCM and a vacuum, 28 runs (31 to 40 atoms): 902 to 2,212 s each on 16 vCPUs (AMD EPYC, Intel Xeon).", "vibrations by B3LYP-D4 in C-PCM water, in PySCF, 10 runs (31 to 37 atoms): 1,197 to 2,121 s each on 32 vCPUs (AMD EPYC, Intel Xeon).", "a search for forms with more bound waters by a learned potential (OrbMol-v2, with a cheap continuum), with single points by B3LYP-D4 in C-PCM water in PySCF (37 atoms): 180 s on 16 vCPUs (AMD EPYC).", "a search of outer waters by a learned potential (OrbMol-v2, with a cheap continuum), 4 runs (70 to 73 atoms): 1,568 to 1,997 s each on 32 vCPUs (AMD EPYC).", "relaxation with outer waters by B3LYP-D4 in C-PCM water, in PySCF, 8 runs (70 to 73 atoms): 2,391 to 4,531 s each on 32 vCPUs (AMD EPYC, Intel Xeon).", "a search of outer waters by a learned potential (OrbMol-v2, with a cheap continuum), with a closed-shell stand-in for the centre, 4 runs (70 to 73 atoms): 1,476 to 3,160 s each on 32 vCPUs (AMD EPYC, Intel Xeon).", "def2-TZVPD single points in PySCF, in three functionals in SMD water, 4 runs (70 to 73 atoms): 2,014 to 2,757 s each on 60 vCPUs (Intel Xeon).", "vibrations with outer waters by B3LYP-D4 in C-PCM water, in PySCF, 6 runs (70 atoms): 4,103 to 7,911 s each on 32 vCPUs (AMD EPYC, Intel Xeon).", "relaxation of the likeliest forms by B3LYP-D4 in C-PCM water, in PySCF, 4 runs (37 to 40 atoms): 2,599 to 6,432 s each on 32 vCPUs (AMD EPYC, Intel Xeon).", "a search by a learned potential (OrbMol-v2, with a cheap continuum and a closed-shell stand-in for the centre), with single points by B3LYP-D4 in C-PCM water in PySCF (40 atoms): 4,187 s on 16 vCPUs (AMD EPYC).", "def2-TZVPD single points in PySCF, in four functionals in SMD water, and in ωB97M-V also in C-PCM and a vacuum (28 atoms): 2,078 s on 8 vCPUs (AMD EPYC).", "vibrations with outer waters in PySCF, with no result as it ran out of memory, 11 runs: 457 to 984 s each on 32 vCPUs (AMD EPYC, Intel Xeon).", "vibrations with outer waters by B3LYP-D4 in C-PCM water, in PySCF, 11 runs (73 atoms): 2,900 to 5,326 s each on 60 vCPUs (AMD EPYC, Intel Xeon).", "relaxation by B3LYP-D4 in C-PCM water, in PySCF (2 atoms): 17 s on 4 vCPUs (AMD EPYC)."]}